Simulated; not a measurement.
{"formula": "C7H12O4", "space_group": "C2", "property": "effective masses", "method": {"name": "r²SCAN+rVV10 without spin–orbit coupling or phonons, as the bare bands' conductivity masses, averaged over each edge's carriers at 300 K", "program": "The DFT code and BoltzTraP2 26.3.1"}, "notes": ["A carrier's mass is the harmonic mean over directions.", "The distance to the next band is the least at one k-point, among the states within 0.1 eV of the edge.", "A density-of-states mass gives the effective density of states at 300 K, and can lie under the conductivity mass where a band isn't parabolic.", "Coordinates of k are in the reciprocal axes of the conventional cell.", "The remaining notes are on the crystal's structure and ground state.", "In a crystal of molecules, the gap in r²SCAN+rVV10 was typically 35 to 45% narrower than by G₀W₀ in our tests."], "structure": {"cell": {"a": 15.519, "b": 5.363, "c": 9.408, "beta": 105.7}, "sites": [["C", "4c", 0.0609, 0, 0.341], ["C", "4c", 0.0964, 0.2913, 0.1554], ["C", "4c", 0.1231, 0.4771, 0.7077], ["C", "4c", 0.1334, 0.1561, 0.3022], ["C", "4c", 0.1772, 0.9617, 0.1046], ["C", "4c", 0.1993, 0.6293, 0.6805], ["C", "4c", 0.2087, 0.9948, 0.2718], ["H", "4c", 0.0063, 0.1202, 0.3514], ["H", "4c", 0.0239, 0.313, 0.1269], ["H", "4c", 0.033, 0.8632, 0.2545], ["H", "4c", 0.0601, 0.5754, 0.6609], ["H", "4c", 0.0867, 0.9003, 0.4447], ["H", "4c", 0.1288, 0.4688, 0.1489], ["H", "4c", 0.1192, 0.2952, 0.6546], ["H", "4c", 0.1312, 0.4471, 0.8255], ["H", "4c", 0.1611, 0.2905, 0.3899], ["H", "4c", 0.1888, 0.6591, 0.5622], ["H", "4c", 0.1973, 0.8572, 0.8456], ["H", "4c", 0.2484, 0.642, 0.3022], ["O", "4c", 0.1154, 0.1292, 0.0423], ["O", "4c", 0.2028, 0.8027, 0.0334], ["O", "4c", 0.2028, 0.8714, 0.7445], ["O", "4c", 0.215, 0.7641, 0.3445]], "relaxed_in": "r²SCAN+rVV10", "starting_structure": "a measured one from the Crystallography Open Database"}, "values": {"electron_mass_mₑ": 9.7, "electron_masses_by_direction_mₑ": {"at 6° from c": 5.4, "along b": 14, "at 6° from the normal to the bc plane": 19}, "electron_density_of_states_mass_mₑ": 8.6, "effective_density_of_conduction_states_at_300_K_per_cm3": 6.3e+20, "conduction_bottom_at": "zone-boundary point k = (1, 0, 0)", "distance_to_the_next_conduction_band_eV": 0.08, "hole_mass_mₑ": 6.4, "hole_masses_by_direction_mₑ": {"along b": 3.8, "at 7° from the normal to the ab plane": 6.1, "at 7° from a": 25}, "hole_density_of_states_mass_mₑ": 5.5, "effective_density_of_valence_states_at_300_K_per_cm3": 3.2e+20, "valence_top_at": "Γ", "distance_to_the_next_valence_band_eV": 0.04}, "ground_state": {"method": "r²SCAN+rVV10", "program": "dft", "energy_above_hull_meV_per_atom": 162, "magnetic_order": "none"}, "notes_on_the_results": {"notes": ["The remaining notes are on the crystal's structure and ground state.", "Its volume ends 5% smaller than in the measured structure from which it began. The calculation leaves out thermal and zero-point expansion."], "on_the_method": {"known_error": "We have no test on crystals of molecules or on bands as narrow as its electrons' and holes', whose masses depend strongly on the functional, and whose real carriers often hop as small polarons."}}, "run_times": {"this_property": ["r²SCAN+rVV10 single point with band energies, 4 runs (46 atoms, 30 k-points): from 8 s (bands at 46 k-points) to 47 s (bands at 320 k-points) on 16 vCPUs (AMD EPYC), summing to 2.0 min.", "BoltzTraP2, band interpolation and Boltzmann transport (46 atoms, 4 bands, 288 irreducible k-points): 3 s on 4 vCPUs (Intel Xeon).", "Together these used 32 vCPU-minutes."]}}